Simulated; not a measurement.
{"formula": "K3AuO", "space_group": "Pm-3m", "property": "band gap", "method": {"name": "HSE06, without phonons or spin–orbit coupling, but for the values that name the coupling", "program": "dft", "known_error": "In our tests on 150 semiconductors to which it gave 1 to 4 eV, HSE06 missed the measured gap by 0.3 eV on average, and was up to about 1 eV too narrow in ionic ones."}, "notes": ["The change that spin–orbit coupling makes to the gap is from HSE06 made self-consistent with it.", "In our tests on 16 gaps under 4 eV, HSE06 with the coupling was 0.2 eV narrower than measured on average, and it can be 1 eV narrower in an ionic crystal."], "caution": "The crystal's structure or ground state is in some doubt; see the notes after the results.", "values": {"band_gap_eV": 1.45, "gap_type": "indirect", "valence_top_at": "Γ", "conduction_bottom_at": "X", "least_direct_gap_eV": 1.52, "least_direct_gap_at": "X", "band_gap_with_spin_orbit_eV": 1.38, "least_direct_gap_with_spin_orbit_eV": 1.45}, "structure": {"cell": {"a": 5.177}, "sites": [["K", "3c", 0, 0.5, 0.5], ["Au", "1a", 0, 0, 0], ["O", "1b", 0.5, 0.5, 0.5]], "relaxed_in": "r²SCAN+rVV10", "starting_structure": "a measured one from the Crystallography Open Database"}, "ground_state": {"method": "r²SCAN+rVV10", "program": "dft", "energy_above_hull_meV_per_atom": 31, "band_gap_eV": 0.64, "band_gap_with_spin_orbit_eV": 0.58, "magnetic_order": "none"}, "notes_on_the_results": {"notes": ["The remaining notes are on the crystal's structure and ground state.", "Learned potentials relaxed some other structures of this formula and put them higher, and DFT didn't calculate them, so one may still be lower."]}, "run_times": {"this_property": ["HSE06 single point with band energies (5 atoms, 108 k-points, bands at 1 k-point): 14 s on 16 vCPUs (AMD EPYC).", "HSE06 single point (5 atoms, 32 k-points): 8 s on 16 vCPUs (AMD EPYC).", "HSE06+SOC single point (5 atoms, 32 k-points): 16 s on 16 vCPUs (AMD EPYC).", "Together these used 10 vCPU-minutes."]}}